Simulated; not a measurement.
{"formula": "Cs2PaIBr5", "space_group": "I4mm", "property": "magnetic ground state among collinear orders", "method": {"name": "r²SCAN+rVV10", "program": "dft", "known_error": "On compounds of Ce, Yb and the actinides in our tests, it told rightly whether a magnet has a net moment or is an antiferromagnet in 29 of 41, and gave moments to 30 of 43 that have no magnetic order. Its competing phases and elements may have used any of our builds. Put on one zero, their energies agreed within 0.13 meV per atom in nine of ten, but about one magnetic run in fifty ended in another state."}, "notes": ["The moments are spins alone, and a site's is that within a sphere whose radius is about 0.4 of its atom's shortest bond.", "The values with spin–orbit coupling rest on a further run, with no atom moved and the spins started along c. All the others leave it out.", "Few compounds of Pa have been made, so a missing competing phase is likelier than usual.", "A partly filled 5f shell has several states in r²SCAN, and a calculation can end in one that is up to 0.1 eV per atom above the lowest, with another gap and another ranking of the magnetic orders.", "The moments on protactinium are the spins alone, without the orbital moment, which opposes the spin and is usually as large or larger. The real moments on protactinium, and their order, may be quite different, or they may vanish.", "r²SCAN puts the filled 5f levels of protactinium too high and the empty ones too low, so the real gap may be much wider than r²SCAN's, as it was by 1.5 to 2 eV in our tests of three dioxides.", "With spin–orbit coupling a gap in r²SCAN+rVV10 is usually too narrow, so it needn't be nearer the real one than the gap without."], "caution": "Some of these results are doubtful; see the notes after them.", "structure": {"cell": {"a": 7.898, "c": 11.294}, "sites": [["Cs", "4b", 0, 0.5, 0], ["Pa", "2a", 0, 0, 0.2475], ["I", "2a", 0, 0, 0.516], ["Br", "2a", 0, 0, -0.0001], ["Br", "8c", 0.2498, 0.2498, 0.2533]], "relaxed_in": "r²SCAN+rVV10", "starting_structure": "a calculated one from the Alexandria database"}, "values": {"magnetic_order": "antiferromagnetic", "kind_of_order_is_decided_in_this_method": false, "net_moment_μB_per_formula_unit": 0.0, "site_moments_μB": {"Pa": [0.97, -0.97]}, "with_spin_orbit": {"sizes_of_spin_moments_μB": {"Pa": 0.89}}, "without_it_on_the_same_k_points": {"sizes_of_spin_moments_μB": {"Pa": 0.97}}, "list_of_orders": [{"order": "the ground state's order (spins opposed in none of the Pa–Pa pairs at 7.90 Å and all at 7.94 Å)", "energy_meV_per_magnetic_atom": -0.3}, {"order": "spins opposed in all of the Pa–Pa pairs at 7.90 Å and half at 7.94 Å", "energy_meV_per_magnetic_atom": -0.3}, {"order": "spins opposed in half of the Pa–Pa pairs at 7.90 Å and half at 7.94 Å", "energy_meV_per_magnetic_atom": -0.2}, {"order": "parallel spins", "energy_meV_per_magnetic_atom": 0}]}, "ground_state": {"method": "r²SCAN+rVV10", "program": "dft", "energy_above_hull_meV_per_atom": 5}, "notes_on_the_results": {"notes": ["By their coarse meshes of k-points, the list's energies can be several meV off.", "The magnetic order is undecided, since the lowest states are too close to rank with confidence. One of them has a net moment of 1.0 μB per formula unit, and the values are for another. Spins are parallel out to 7.90 Å, and opposed in all of the Pa–Pa pairs at 7.94 Å and in none at 11.17 Å. The spins form alternating (001) layers, 5.6 Å apart. With its spins parallel, the net moment is 1.00 μB per formula unit, which counts the spin outside the spheres too. The spins lie 7.9 Å or more apart and hardly couple, so they would be paramagnetic at all but the lowest temperatures.", "This is the lowest state found from five collinear starts. The list's distances and energies, per Pa, are from rougher runs with fewer k-points, on the structure relaxed from parallel spins. With the full k-points, and relaxed only where that promised a gain, this state lies 0.3 meV per Pa below parallel spins. Relaxing this order promised next to no gain, so its structure is the one to which the parallel start relaxed. The gap depends on the order: in r²SCAN+rVV10 and on the same k-points, another state, with a net moment of 1.0 μB per formula unit, has a gap that is 0.08 eV narrower. The list leaves out the state without moments, which lies at +604."]}}